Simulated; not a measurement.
{"fragment": "MoO(CH2CHCH2)", "formula": "MoC3H5O", "face": "Mo(111)", "about": "Part of a network of reactions for the thermal atomic layer deposition of Mo on itself. The slab was cut from the crystal at rev-vdW-DF2's lattice (a = 3.149 Å), and is 9.7 Å thick, with its lowest 50% of atoms held. In rev-vdW-DF2 its surface energy is 8% above that of the lowest face that was tried, (110). In rev-vdW-DF2's tests of this slab with Cl, CO and an adatom, a finer k-mesh than the energies' moved an energy of adsorption by up to 0.03 eV (1.5%), a wider cell (where the site was the same) by 0.010 eV (0.6%), and more held layers by 0.06 eV (3.7%), where the percentages are of those energies' mean size.", "method": "Plane-wave PAW DFT. rev-vdW-DF2 made the structures and vibrations, from starts that learned potentials proposed, and r²SCAN+rVV10, optB88-vdW and RPBE are single points on those structures. optB88-vdW is close kin to rev-vdW-DF2, so their agreement shows little, and RPBE has no dispersion, so it binds large fragments too weakly. A star marks what is adsorbed. Each fragment is alone in its cell on a clean face, where a film that grows is crowded and rough. Energies are electronic, with no zero-point energy unless they say so. The slab is Mo84, with its lowest 42 atoms held, in a cell of 1.20 nm² by 27.5 Å, with a dipole correction. Its k-mesh is 2×2 shifted for structures and 3×3 shifted for energies, which are extrapolated from a Gaussian smearing of 0.2 eV. Each energy had a search for lower electronic states. rev-vdW-DF2's also tested for a magnet, and the other methods have spin only where it found one. Free molecules and solids were relaxed in rev-vdW-DF2 too, in cells and meshes of their own, and each method has one cutoff for them and the slab. Atoms count as bonded within 1.22 times the sum of their covalent radii plus 0.1 Å, and hollows of different stacking aren't told apart. Wavenumbers are with the slab held still, so by the reduced mass the stretch of a bond to one of its atoms is too low, by up to about half where that atom is much the lighter.", "search": "The learned potential PET-MAD relaxed 112 starts, which were made by docking it at random sites. It then tried 96 changes to the lowest. Another learned potential relaxed 144 more starts. DFT relaxed 5 of the proposed structures.", "known_errors": ["Against 9 binding energies of H, O and small molecules on Ru, Rh and Ir, derived from measurements, the mean absolute error was 0.33 eV (29% of the mean size) in rev-vdW-DF2, 0.49 (43%) in r²SCAN+rVV10, 0.33 (29%) in optB88-vdW and 0.29 (25%) in RPBE. In rev-vdW-DF2, all of them were too strong. RPBE's error is mostly that of NH₃ and two alkanes, which it binds too weakly or not at all. In rev-vdW-DF2, 7 differences between them of over 0.2 eV (0.61 on average) were 25% off, and 100% had the right sign. So rev-vdW-DF2 missed our pass mark (0.2 eV and 25%, with differences under 50% off and 85% right in sign). Trends between faces are barely tested. No measured case had a halogen, a precursor or a large ligand, or was on Mo or a compound.", "In all 26 whole reactions that were checked against tabulated enthalpies (of metal halides, carbonyls and RuO₄), all four methods put the way from the gaseous precursor to the film too far uphill, by a mean 1.6 to 1.9 eV a molecule (47% to 57% of the mean size). Their spread doesn't show this error, and how it's shared among the steps is unknown.", "A random 75 early fragments were searched again, about three times as hard and from another seed. In rev-vdW-DF2 that found a state over 0.1 eV lower (3% of a mean formation energy) in 6 of them, by at most 0.8 eV. The larger ones among them had had about 50 to 65 starts on PET-MAD, where later ones have 112."], "first_starts_that_became_something_else_on_PET-MAD": {"MoHO(CH2CHCH)*": 4, "MoO(CH2CHCH)* + H*": 2, "MoO* + CH2CHCH2*": 1, "MoHO(CH2CCH2)*": 1, "others": 1}, "formation_energy_eV": {"reaction": "Mo(solid) + 3 CH4(g) + H2O(g) → MoO(CH2CHCH2)* + 4.5 H2(g)", "rev-vdW-DF2": 0.04, "r²SCAN+rVV10": 0.05, "optB88-vdW": 0.07, "RPBE": 1.59, "range": "1.55 eV, 354% of their mean size (0.03 eV without RPBE)", "signs": "agree"}, "in_rev-vdW-DF2": {"bonded": "Mo to 7 Mo; C to 2 Mo; H to 1 Mo (×2); C to 1 Mo; O to 2 Mo", "bonds_to_the_slab_Å": {"Mo1–Mo(s)": [2.59, 2.72, 2.77, 2.9, 2.97, 3.02, 3.22], "C2–Mo(s)": [2.38, 2.42], "H3–Mo(s)": [2.01], "C7–Mo(s)": [2.33], "H9–Mo(s)": [2.17], "O10–Mo(s)": [2.02, 2.12]}, "own_bonds_Å": {"Mo1–C2": 2.3, "C2–H3": 1.19, "Mo1–C5": 2.15, "C2–C5": 1.46, "Mo1–C7": 2.34, "C5–C7": 1.45, "Mo1–O10": 2.01}, "bader_charge_e": -1.3, "bader_charges_e": {"Mo1": 0.72, "C2": -0.45, "C5": -0.18, "C7": -0.34, "O10": -1.09}, "work_function_eV": {"clean": 4.27, "with_it": 3.98}, "d_band_centre_of_the_bonded_atoms_when_clean_eV": -0.17, "largest_move_of_a_slab_atom_Å": 0.21, "wavenumbers_cm-1": "115 133 184 195 207 248 305 366 389 428 449 490 517 690 703 722 922 943 999 1083 1098 1139 1276 1315 1350 1964 2594 2803 3021 3052", "poses_and_their_eV_above_it_on_the_structures_mesh": [["Mo to 7 Mo; C to 2 Mo; H to 1 Mo (×2); C to 1 Mo; O to 2 Mo", 0.0], ["Mo to 7 Mo; C to 2 Mo; H to 1 Mo (×2); C to 1 Mo; O to 1 Mo", 0.0], ["Mo to 7 Mo; C to 1 Mo (×2); O to 1 Mo", 0.02], ["Mo to 7 Mo; C to 1 Mo (×2); O to 2 Mo", 0.07], ["Mo to 7 Mo; C to 1 Mo; H to 1 Mo (×3); C to 3 Mo; O to 2 Mo", 0.15]], "structure_Å": "Mo1 0.00 0.00 1.01; C2 -1.84 1.24 1.65; H3 -2.94 0.98 1.29; H4 -1.90 2.29 2.01; C5 -1.39 0.26 2.64; H6 -1.01 0.58 3.62; C7 -1.61 -1.13 2.29; H8 -1.29 -1.88 3.02; H9 -2.66 -1.33 1.91; O10 1.45 -1.37 1.24; Mo(s) 0.15 0.08 -1.57; Mo(s) 1.01 -2.36 -0.59; Mo(s) 1.85 2.02 -0.68; Mo(s) -2.40 0.61 -0.62; Mo(s) -1.62 -1.99 0.13; Mo(s) 2.73 -0.34 0.07; Mo(s) -0.60 2.55 0.09"}, "run_times": ["a search for a fragment's poses with the learned potential PET-MAD (94 atoms): 837 s on 16 vCPUs (AMD EPYC).", "relaxations with a learned potential, and not DFT (94 atoms): 29 s on one shared H100.", "rev-vdW-DF2 relaxation of a slab, 6 runs (84 to 94 atoms): 71 to 1,040 s each on 16 vCPUs (Intel Xeon).", "rev-vdW-DF2 single point on a slab, with a search for lower electronic states, 4 runs (84 to 94 atoms): 73 to 1,921 s each on 16 vCPUs (AMD EPYC, Intel Xeon).", "r²SCAN+rVV10 single point on a slab, with a search for lower electronic states, 2 runs (84 to 94 atoms): 220 to 250 s each on 16 vCPUs (AMD EPYC).", "optB88-vdW single point on a slab, with a search for lower electronic states, 2 runs (84 to 94 atoms): 70 to 99 s each on 16 vCPUs (AMD EPYC, Intel Xeon).", "RPBE single point on a slab, with a search for lower electronic states, 2 runs (84 to 94 atoms): 72 to 80 s each on 16 vCPUs (AMD EPYC).", "rev-vdW-DF2 force constants of an adsorbate by finite differences in the DFT code, 2 runs (94 atoms): 1,107 to 1,315 s each on 16 vCPUs (AMD EPYC, Intel Xeon)."]}